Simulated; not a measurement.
{"formula": "BaSn(PO4)2", "space_group": "P-3", "property": "refractive index and optical absorption", "method": {"name": "r²SCAN by independent particles, moved to HSE06's gap, without excitons, local fields, phonons or spin–orbit coupling", "program": "dft", "known_error": "In our tests on 54 crystals with direct gaps over 1.2 eV, it missed the refractive index measured below the gap by 3% on average, while Abbe numbers were about a quarter too high, and absorption near the edge was often only half the measured."}, "notes": ["Coordinates of k are in the reciprocal axes of the conventional cell.", "The remaining notes are on the crystal's structure and ground state.", "The gap in r²SCAN is typically 20 to 30% too narrow, by our tests."], "structure": {"cell": {"a": 4.916, "c": 7.842}, "sites": [["Ba", "1a", 0, 0, 0], ["Sn", "1b", 0, 0, 0.5], ["P", "2d", "1/3", "2/3", 0.2745], ["O", "2d", "1/3", "2/3", 0.0816], ["O", "6g", 0.0606, 0.3497, 0.3386]], "relaxed_in": "r²SCAN", "starting_structure": "a calculated one from the Alexandria database"}, "values": {"refractive_index_at_long_wavelengths": 1.67, "electronic_permittivity": 2.79, "refractive_index_at_589_nm": 1.69, "refractive_index_at_589_nm_by_polarisation": {"across c": 1.68, "along c": 1.71}, "birefringence_at_long_wavelengths": 0.029, "birefringence_at_589_nm": 0.032, "abbe_number": 67, "onset_of_direct_absorption_at_1_per_μm_eV": 6.61, "onset_above_band_gap_eV": 0.65, "onset_of_direct_absorption_at_10_per_μm_eV": 7.12, "direct_absorption_at_589_nm_per_μm": 0, "efficiency_of_an_ideal_solar_cell_0.5_μm_thick_by_direct_absorption_percent": 0.0}, "ground_state": {"method": "r²SCAN", "program": "dft", "energy_above_hull_meV_per_atom": 0, "magnetic_order": "none"}, "notes_on_the_results": {"notes": ["Every transition is moved up by 1.16 eV, which makes the least direct gap 6.26 eV, as in HSE06. The band gap in HSE06 is 5.96 eV, and without phonons nothing is absorbed between the two.", "The transition across r²SCAN's least direct gap, at a point near k = (0, 0, 0.14), is weak: its Kane energy 2|p|²/m is 0.17 eV, as a mean over polarisations (0.25 across c and 0.00 along c). That is summed over the 2 transitions within about 0.03 eV of the lowest. The first transition at that point whose mean Kane energy is 1 eV or more lies 1.29 eV higher.", "Direct absorption that is under 1 per μm, but can still matter in a thick piece, begins at the least direct gap of 6.26 eV.", "Some polarisation reaches 1 per μm at 6.53 eV, and at 6.92 eV all of them do, a spread of 0.39 eV. By axis, it is first reached at 6.92 eV across c and 6.53 eV along c.", "Up to 13 eV, the mean ε₂, smoothed by 0.1 eV, has 5 peaks, of which the lowest in energy and the most prominent are 1.7 at 7.7 eV, 1.5 at 8.5 eV, 2.5 at 10.3 eV and 3.7 at 11.3 eV.", "The onsets share the error of HSE06's gap. In our tests on crystals other than halides to which it gave 4 to 6 eV, HSE06 missed 14 measured band gaps by 0.4 eV on average, nearly always too narrow, and 28 edges of absorption by as much, either way."]}, "run_times": {"this_property": ["HSE06 single point with band energies (12 atoms, 36 k-points, bands at 3 k-points): 13 s on 16 vCPUs (AMD EPYC).", "r²SCAN single point with independent-particle optics (12 atoms, 150 k-points, 75-point k-mesh for the optics, 82 bands, k·p interpolation between the k-points): 22 s on 4 vCPUs (AMD EPYC).", "r²SCAN single point with independent-particle optics (12 atoms, 150 k-points, 1 k-point for the optics, 28 empty bands): 11 s on 4 vCPUs (AMD EPYC).", "Together these used 5.7 vCPU-minutes."]}}